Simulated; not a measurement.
{"formula": "Rb3TlU2Te6", "space_group": "C2/m", "property": "effective masses", "method": {"name": "r²SCAN+rVV10 without spin–orbit coupling or phonons, as the bare bands' conductivity masses, averaged over each edge's carriers at 300 K", "program": "The DFT code and BoltzTraP2 26.3.1"}, "notes": ["A carrier's mass is the harmonic mean over directions.", "The distance to the next band is the least at one k-point, among the states within 0.1 eV of the edge.", "The masses are averaged over magnetic domains.", "The moments are held in their order, which a real crystal may have lost at 300 K. Another order, even of nearly the same energy, can halve or double a heavy mass.", "Values are capped at 50 mₑ. A heavier mass is only rough, and the interpolation's noise can make it far too light.", "In reality an actinide's 5f bands are much changed by spin–orbit coupling and by correlation, which are left out, so the figures for any edge that is made of them are only a rough guide.", "The remaining notes are on the crystal's structure and ground state.", "A partly filled 5f shell has several states in r²SCAN, and a calculation can end in one that is up to 0.1 eV per atom above the lowest, with another gap and another ranking of the magnetic orders.", "The ground state's moments on uranium are the spins alone, without the orbital moments that spin–orbit coupling brings. The real moments on uranium, and their order, may be quite different, or they may vanish.", "With moments on an open 5f shell, the gap in r²SCAN+rVV10 was typically one to two thirds of HSE06's in our tests, both without spin–orbit coupling, which may narrow them.", "r²SCAN+rVV10 can choose the wrong magnetic order, or give one to a crystal that really has none."], "caution": "Some of these results are doubtful; see the notes after them.", "values": {"electron_mass_mₑ": 39, "electron_masses_by_direction_mₑ": {"along b": 26, "at 18° from the normal to the bc plane": 37, "at 18° from c": "over 50"}, "electron_density_of_states_mass_mₑ": 12, "effective_density_of_conduction_states_at_300_K_per_cm3": 1e+21, "distance_to_the_next_conduction_band_of_its_spin_eV": 0.19, "hole_mass_mₑ": 2.5, "hole_masses_by_direction_mₑ": {"at 6° from c": 1.6, "along b": 1.9, "at 6° from the normal to the bc plane": 13}, "hole_density_of_states_mass_mₑ": 2.7, "effective_density_of_valence_states_at_300_K_per_cm3": 1.1e+20, "distance_to_the_next_valence_band_of_its_spin_eV": 0.05}, "structure": {"cell": {"a": 21.131, "b": 4.624, "c": 10.03, "beta": 105.69}, "sites": [["Rb", "2a", 0, 0, 0], ["Rb", "4i", 0.3466, 0, 0.6611], ["Tl", "2c", 0, 0, 0.5], ["U", "4i", 0.3313, 0, 0.1662], ["Te", "4i", 0.171, 0, 0.6314], ["Te", "4i", 0.178, 0, 0.057], ["Te", "4i", 0.4747, 0, 0.2456]], "relaxed_in": "r²SCAN+rVV10", "starting_structure": "a calculated one from the Alexandria database"}, "ground_state": {"method": "r²SCAN+rVV10", "program": "dft", "energy_above_hull_meV_per_atom": 12, "magnetic_order": "antiferromagnetic"}, "notes_on_the_results": {"notes": ["Electrons: 26.4 mₑ along b, 36.9 at 18° from the normal to the bc plane and 85 at 18° from c, with a harmonic mean of 39.1. Their density-of-states mass, with all bands and valleys, is 11.7 mₑ. At the edge's own wavevector, the next band of its spin lies 0.27 eV higher. Among the states within 0.1 eV of the edge, that vertical distance falls to about 0.19 eV.", "The gap of these bands, 0.54 eV, is well under HSE06's, 1.17, so their edges may be other states than the real ones, or have other shapes.", "The magnetic cell is twice as large as the crystal's primitive cell. That folds the bands, so the next band can be the same one, brought from another wavevector.", "The remaining notes are on the crystal's structure and ground state.", "In its magnetic order, a distortion strains the crystal by up to 0.4% and shifts atoms by up to 0.01 Å, which is averaged out in the structure that is given.", "The ground state's band edges weren't searched for again with spin–orbit coupling, so its gap with that may be too wide."], "on_the_method": {"known_error": "We have no test on magnets or on bands as narrow as its electrons', whose masses depend strongly on the functional, and whose real carriers often hop as small polarons."}}, "run_times": {"this_property": ["r²SCAN+rVV10 single point with band energies, 6 runs (24 atoms, 48 k-points, spin-polarised): from 2.4 min (bands at 1 k-point) to 13 min (bands at 320 k-points) on 16 vCPUs, summing to 40 min.", "BoltzTraP2, band interpolation and Boltzmann transport (24 atoms, 24 bands, 510 irreducible k-points): 7 s on 4 vCPUs (AMD EPYC).", "Together these used 11 vCPU-hours."]}}